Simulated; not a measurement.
{"formula": "Ca3MgO4", "space_group": "Pmmm", "property": "band gap", "method": {"name": "HSE06, without phonons or spin–orbit coupling, but for the values that name the coupling", "program": "dft", "known_error": "In our tests on four oxides of alkali or alkaline-earth metals to which it gave over 4 eV, HSE06 was 1.0 to 1.7 eV narrower than the measured band gap."}, "notes": ["Coordinates of k are in the reciprocal axes of the conventional cell.", "In hindsight, the tests on four oxides probably overstate HSE06's error by about a fifth, since for Li₂O and CaO they set its indirect gap against a measured one that is probably direct. With its direct gaps for those two, HSE06 is about 0.8 to 1.35 eV too narrow."], "values": {"band_gap_eV": 5.63, "gap_type": "indirect", "valence_top_at": "Γ", "conduction_bottom_at": "zone-boundary point k = (0.5, 0, 0)", "least_direct_gap_eV": 5.71, "least_direct_gap_at": "Γ", "band_gap_with_spin_orbit_eV": 5.62}, "structure": {"cell": {"a": 3.284, "b": 4.7, "c": 6.607}, "sites": [["Ca", "1a", 0, 0, 0], ["Ca", "2t", 0.5, 0.5, 0.2577], ["Mg", "1c", 0, 0, 0.5], ["O", "1e", 0, 0.5, 0], ["O", "1g", 0, 0.5, 0.5], ["O", "2s", 0.5, 0, 0.2707]], "relaxed_in": "r²SCAN", "starting_structure": "a calculated one from the Open Quantum Materials Database"}, "ground_state": {"method": "r²SCAN", "program": "dft", "energy_above_hull_meV_per_atom": 85, "band_gap_eV": 4.49, "magnetic_order": "none"}, "notes_on_the_results": {"notes": ["The gap with spin–orbit coupling is HSE06's, less the 0.01 eV that the coupling takes from the gap in r²SCAN on this structure."]}, "run_times": {"this_property": ["HSE06 single point with band energies (8 atoms, 64 k-points, bands at 1 k-point): 10 s on 16 vCPUs (AMD EPYC).", "r²SCAN+SOC single point with band energies (8 atoms, 96 k-points, with a search for the band edges over many further k-points): 6 s on 16 vCPUs (AMD EPYC).", "Together these used 4.3 vCPU-minutes.", "Of these, the runs added for a study of the band edges with spin–orbit coupling (methods run: r²SCAN+SOC) used 96 vCPU-seconds.", "A calculation may also rest on runs that weren't added for it."]}}